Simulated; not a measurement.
{"formula": "Cu2CdGeS4", "space_group": "Pmn2_1", "property": "surface energy and band edges", "of": {"face": "(1 2 0)", "termination": "Ge, with CuS at 0.16 Å beneath it as cut"}, "method": {"name": "r²SCAN on a slab, with HSE06 for the band edges that are marked so", "program": "dft", "known_error": "In our tests on ten faces, ionisation energies were on average 0.4 eV off in HSE06 and 0.8 in r²SCAN, and up to 1.1 and 1.7 too low (MgO), and seven faces' affinities 0.3 and 0.4 eV off on average, and up to 0.9 and 1.2; the surface energy is untested."}, "notes": ["The band edges are the crystal's own, and leave out the face's states in the gap.", "The cut breaks 3.8 Cd–S (2.54 to 2.56 Å), 3.8 Cu–S (2.31 Å) and 1.9 Ge–S (2.25 Å) bonds per nm², for the two new faces together.", "The slab is bare and stoichiometric. A learned potential (PET-OMat) chose its cut and starting positions, from which r²SCAN relaxed it, with its middle held. A reconstruction may have been missed.", "The remaining notes are on the crystal's structure and ground state.", "r²SCAN puts Cu's and Ag's filled d levels too high, so such a compound's gap is typically 0.6 to 1.1 eV too narrow, and can close."], "structure": {"cell": {"a": 7.698, "b": 6.536, "c": 6.294}, "sites": [["Cu", "4b", 0.2492, 0.172, 0], ["Cd", "2a", 0, 0.3423, 0.4983], ["Ge", "2a", 0, 0.6776, 0.9958], ["S", "2a", 0, 0.3451, 0.9027], ["S", "2a", 0, 0.7047, 0.3523], ["S", "4b", 0.2304, 0.8449, 0.8629]], "relaxed_in": "r²SCAN", "starting_structure": "a measured one from the Crystallography Open Database", "slab": {"atoms": 96, "thickness_A": 18.0, "surface_cell": {"a": 6.29, "b": 16.73, "gamma": 90.0}}}, "values": {"surface_energy_J_per_m2": 0.49, "ionisation_energy_eV": 5.21, "electron_affinity_eV": 4.4, "ionisation_energy_hse06_eV": 5.84, "electron_affinity_hse06_eV": 4.17, "gap_at_face_eV": 0.65, "filled_surface_states_above_valence_top_eV": 0.15, "tensile_surface_stress_averaged_over_directions_N_per_m": 0.0, "outer_atoms_move_out_from_slab_middle_A": {"Ge": -0.83}}, "ground_state": {"method": "r²SCAN", "program": "dft", "energy_above_hull_meV_per_atom": 0, "magnetic_order": "none"}, "run_times": {"this_property": ["The learned potential PET-OMat, first guess at the structure, which DFT may not use (16 atoms): 12 s on 4 vCPUs (AMD EPYC).", "The learned potential PET-OMat, screening and relaxations of candidate slabs, 3 runs (at most 128 atoms): from 76 s (1 face) to 7.2 min (14 faces) on 16 vCPUs (AMD EPYC), summing to 11 min.", "r²SCAN relaxation in a fixed cell, 6 runs (cell with vacuum): from 48 s (32 atoms, 12 k-points, 3 steps) to 35 min (96 atoms, 8 k-points, 4 steps) on 16 vCPUs, summing to 63 min.", "r²SCAN single point, 8 runs (cell with vacuum): from 36 s (48 atoms, 6 k-points) to 8.9 min (96 atoms, 10 k-points) on 16 vCPUs, summing to 27 min.", "r²SCAN single point, 4 runs: from 27 s (16 atoms, 105 k-points) to 48 s (32 atoms, 9 k-points, cell with vacuum) on 4 vCPUs (AMD EPYC), summing to 2.5 min.", "r²SCAN single point with band energies, 3 runs (cell with vacuum): from 5.5 min (48 atoms, 20 k-points, bands at 16 k-points) to 23 min (96 atoms, 10 k-points, bands at 14 k-points) on 16 vCPUs, summing to 34 min.", "r²SCAN single point with band energies, 2 runs (16 atoms, bands at 1 k-point): 19 s (64 k-points) and 21 s (54 k-points) on 4 vCPUs (AMD EPYC).", "HSE06 single point, 3 runs: from 3.1 min (16 atoms, 54 k-points) to 79 min (48 atoms, 6 k-points, cell with vacuum) on 16 vCPUs (AMD EPYC), summing to 88 min.", "HSE06 single point (64 atoms, 3 k-points, cell with vacuum): 14 min on 32 vCPUs (AMD EPYC).", "Together these used 67 vCPU-hours.", "These runs were for 3 cuts of its faces together."]}}